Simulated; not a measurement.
{"formula": "InVO4", "space_group": "I4_1/amd", "property": "refractive index and optical absorption", "method": {"name": "r²SCAN by independent particles, moved to HSE06's gap, without excitons, local fields, phonons or spin–orbit coupling", "program": "dft", "known_error": "In our tests on 54 crystals with direct gaps over 1.2 eV, it missed the refractive index measured below the gap by 3% on average, while Abbe numbers were about a quarter too high, and absorption near the edge was often only half the measured."}, "notes": ["The onsets share the error of HSE06's gap. In our tests on 35 oxides of early transition metals to which it gave over 4 eV, HSE06's gap was always wider than the measured one, mostly an edge of absorption, by 1.0 eV on average.", "The remaining notes are on the crystal's structure and ground state.", "In our tests on thirteen oxides of pentavalent V, the gap in r²SCAN was from 13% narrower than the measured one to 30% wider, and more often wider."], "values": {"refractive_index_at_long_wavelengths": 2.12, "electronic_permittivity": 4.48, "refractive_index_at_589_nm": 2.18, "refractive_index_at_589_nm_by_polarisation": {"across c": 2.13, "along c": 2.29}, "birefringence_at_long_wavelengths": 0.146, "birefringence_at_589_nm": 0.159, "abbe_number": 24, "onset_of_direct_absorption_at_1_per_μm_eV": 4.35, "onset_above_band_gap_eV": 0.19, "onset_of_direct_absorption_at_10_per_μm_eV": 4.69, "direct_absorption_at_589_nm_per_μm": 0, "efficiency_of_an_ideal_solar_cell_0.5_μm_thick_by_direct_absorption_percent": 0.0}, "structure": {"origin_choice": 2, "cell": {"a": 6.807, "c": 6.33}, "sites": [["In", "4a", 0, 0.75, 0.125], ["V", "4b", 0, 0.25, 0.375], ["O", "16h", 0, 0.0551, 0.2051]], "relaxed_in": "r²SCAN", "starting_structure": "a calculated one from the Open Quantum Materials Database"}, "ground_state": {"method": "r²SCAN", "program": "dft", "energy_above_hull_meV_per_atom": 61, "magnetic_order": "none"}, "notes_on_the_results": {"notes": ["Every transition is moved up by 1.16 eV, which makes the least direct gap 4.16 eV, as in HSE06. That is also its band gap.", "The transition across r²SCAN's least direct gap, at Γ, is forbidden or nearly so: its Kane energy 2|p|²/m is under 0.01 eV. The first transition at that point whose mean Kane energy is 1 eV or more lies 1.16 eV higher.", "Some polarisation reaches 1 per μm at 4.34 eV, and at 4.56 eV all of them do, a spread of 0.23 eV. By axis, it is first reached at 4.34 eV across c and 4.56 eV along c.", "Up to 11 eV, the mean ε₂, smoothed by 0.1 eV, has peaks of 7.0 at 5.5 eV, 7.6 at 7.5 eV, 6.1 at 8.4 eV and 2.7 at 10.7 eV.", "The remaining notes are on the crystal's structure and ground state.", "The crystal lies 61 meV per atom above another structure of this formula, a measured one (COD 2106117) in space group Cmcm."]}, "run_times": {"this_property": ["HSE06 single point (12 atoms, 32 k-points): 8 s on 16 vCPUs (AMD EPYC).", "r²SCAN single point with independent-particle optics (12 atoms, 5×5×5 k-mesh, 94 bands, k·p interpolation between the k-points): 35 s on 4 vCPUs (AMD EPYC).", "r²SCAN single point with independent-particle optics (12 atoms, 5×5×5 k-mesh, 1 k-point for the optics, 29 empty bands): 9 s on 4 vCPUs (AMD EPYC).", "Together these used 5.1 vCPU-minutes."]}}